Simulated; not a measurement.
{"formula": "MgTi3Pd12", "space_group": "P4/mmm", "property": "optical response and colour of a metal", "method": {"name": "r²SCAN", "program": "dft", "known_error": "In our tests on 21 metals, its reflectance near 633 nm missed the measured one by 4 percentage points in the median, but by 19 to 28 in copper, TiN and AuAl₂, and in an earlier test by 38 in VN."}, "notes": ["The spectrum is that of independent particles, without local fields or spin–orbit coupling. The free electrons' damping isn't calculated, but taken as 0.1 eV. The transitions between bands are smeared by 0.1 eV, and their lifetimes, which would smooth peaks and dips, are left out.", "A reflectance is a flat surface's at normal incidence, and the colour is that of its mirror reflection in daylight. They and ε are means over polarisations. The film is free-standing and has that mean ε, and the sunlight is AM1.5G. The sphere is far smaller than the wavelength, and a value for a range is a mean over photon energy. The dip is the lowest clear local minimum from 390 to 750 nm, and its place is only rough.", "The lowest plasmon is taken as the first energy at which ε₁ rises through zero with an ε₂ under 2, or under 5 if that zero is sharp. The strongest peak of energy loss can lie far higher. Over 8 eV ε₁ often grazes zero, so the plasmon can be many eV wide, and another zero could have counted. Its energy hasn't been tested against measurement."], "values": {"unscreened_plasma_energy_of_free_electrons_eV": 3.18, "least_unscreened_plasma_energy_over_polarisations_eV": 2.5, "polarisation_of_plasmon_and_onset": "across c", "lowest_plasmon_eV": 8.85, "interband_onset_eV": null, "reflectance_percent": {"450 nm": 61, "550 nm": 64, "633 nm": 69, "650 nm": 69}, "permittivity_at_633_nm": {"ε1": -7.2, "ε2": 47}, "dip_in_reflectance": {"wavelength_nm": 490, "reflectance_percent": 57}, "interband_ε2": {"0.5 eV": 24, "0.75 eV": 11, "1 eV": 23, "1.25 eV": 36, "1.5 eV": 50, "2 eV": 44, "3 eV": 26, "5 eV": 6.1}, "plasmonic_quality_−ε1/ε2_at_633_nm": 0.15, "colour_CIELAB": {"L*": 84, "a*": 5, "b*": 3, "C*": 6}, "sunlight_absorbed_by_an_opaque_piece_percent": 38, "daylight_through_a_10_nm_film_percent": 13, "width_of_hyperbolic_range_eV": 0.0, "absorption_of_a_small_sphere_in_water_um2_per_um3": {"400 to 700 nm": 8.8, "700 to 1350 nm": 2.0}, "mean_interband_ε2_from_800_to_2500_nm": 27}, "structure": {"cell": {"a": 3.902, "c": 15.635}, "sites": [["Mg", "1a", 0, 0, 0], ["Ti", "1b", 0, 0, 0.5], ["Ti", "2g", 0, 0, 0.2458], ["Pd", "1c", 0.5, 0.5, 0], ["Pd", "1d", 0.5, 0.5, 0.5], ["Pd", "2h", 0.5, 0.5, 0.2536], ["Pd", "4i", 0, 0.5, 0.1304], ["Pd", "4i", 0, 0.5, 0.377]], "relaxed_in": "r²SCAN", "starting_structure": "a calculated one from the Alexandria database"}, "ground_state": {"method": "r²SCAN", "program": "dft", "energy_above_hull_meV_per_atom": 0, "magnetic_order": "none"}, "notes_on_the_results": {"notes": ["The free electrons' plasma energy is 3.18 eV (3.5 across c and 2.5 along c). The plasmon is given for light polarised across c, where the crystal conducts best. That polarisation's ε₁ first rises through zero at 0.61 eV, but with an ε₂ of 17 that is too damped to count as a plasmon. The lowest zero that is sharp, or has little loss, is the plasmon at 8.85 eV.", "Up to 8 eV, the mean ε₂ of the transitions between bands has a local peak of 55 at 1.8 eV. For light polarised across c, the ε₂ of the transitions between bands is already over 1 at 0.3 eV, the lowest energy that is looked at, so no onset is given. A clear window, in which it stays under 1 just above the plasmon, is looked for only where the plasmon lies under 5 eV.", "At 633 nm, depending on the polarisation, it reflects 68% across c and 70% along c, a contrast of 2 points.", "The absorption of a small sphere of it in water has no strong, clear peak between 0.5 and 5 eV, but rises to 87 μm² per μm³ by 5 eV. The sphere's plasmon needs ε₁ near −3.5 and a small ε₂.", "From 2.44 eV to 2.57 eV, ε₁ is negative for one polarisation and positive for another. But to count as hyperbolic it has to be larger in size than ε₂ in both, and no such range is 0.05 eV wide. Within that stretch it comes nearest at 2.52 eV, where ε is −1.0 + 23i across c and 1.2 + 26i along c."]}, "run_times": {"this_property": ["r²SCAN single point with independent-particle optics (16 atoms, 256 k-points, 128-point k-mesh for the optics, 280 bands, k·p interpolation between the k-points): 8.7 min on 4 vCPUs (Intel Xeon)."]}}